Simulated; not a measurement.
{"formula": "Zr3TiF15", "space_group": "C2/c", "property": "magnetic ground state among collinear orders", "method": {"name": "r²SCAN+U (U = 1.4 eV on Ti)", "program": "dft", "known_error": "On oxides and halides with a U in our tests, it told rightly whether a magnet has a net moment or is an antiferromagnet in 158 of 184, missed measured ordered moments by 0.3 μB on average, and gave an order to 10 of 11 that really have none. Its competing phases and elements may have used any of our builds. Put on one zero, their energies agreed within 0.13 meV per atom in nine of ten, but about one magnetic run in fifty ended in another state."}, "notes": ["The moments are spins alone, and a site's is that within a sphere whose radius is about 0.4 of its atom's shortest bond.", "In our tests on five chlorides and bromides, the gap in r²SCAN with a U was up to 1.5 eV too narrow. We have tested no fluoride, whose gap may be several eV too narrow.", "A U can give moments to a compound with one d electron that really has none, as it does the metal SrVO₃, and VO₂, whose ions really pair.", "With a U, an order of the d orbitals can distort a crystal far more than it really does."], "caution": "Some of these results are doubtful; see the notes after them.", "values": {"magnetic_order": "ferromagnetic", "kind_of_order_is_decided_in_this_method": false, "net_moment_μB_per_formula_unit": 1.0, "magnetisation_T": 0.051, "site_moments_μB": {"Ti": 0.73}, "list_of_orders": [{"order": "spins opposed in none of the Ti–Ti pairs at 5.55 Å and half at 7.13 Å", "energy_meV_per_magnetic_atom": -0.1}, {"order": "spins opposed in all of the Ti–Ti pairs at 5.55 Å and half at 7.13 Å", "energy_meV_per_magnetic_atom": -0.1}, {"order": "spins opposed in half of the Ti–Ti pairs at 5.55 Å and half at 7.13 Å", "energy_meV_per_magnetic_atom": 0.0}, {"order": "spins opposed in half of the Ti–Ti pairs at 5.55 Å and none at 7.13 Å", "energy_meV_per_magnetic_atom": 0.0}, {"order": "parallel spins", "energy_meV_per_magnetic_atom": 0}]}, "structure": {"cell": {"a": 10.193, "b": 11.935, "c": 7.868, "beta": 105.48}, "sites": [["Zr", "4e", 0, 0.1819, 0.25], ["Zr", "8f", 0.2153, 0.4659, 0.3191], ["Ti", "4e", 0, 0.7507, 0.25], ["F", "4e", 0, 0.4587, 0.25], ["F", "8f", 0.0242, 0.2545, 0.0133], ["F", "8f", 0.1143, 0.0666, 0.1462], ["F", "8f", 0.1431, 0.1332, 0.7803], ["F", "8f", 0.144, 0.1027, 0.4596], ["F", "8f", 0.1447, 0.3639, 0.7747], ["F", "8f", 0.1567, 0.2983, 0.3232], ["F", "8f", 0.1613, 0.4837, 0.0472]], "relaxed_in": "r²SCAN+U (U = 1.4 eV on Ti)", "starting_structure": "a guess, made by putting other elements into another crystal's structure, and relaxing or resizing it with learned potentials"}, "ground_state": {"method": "r²SCAN+U", "program": "dft", "energy_above_hull_meV_per_atom": 0}, "notes_on_the_results": {"notes": ["By their coarse meshes of k-points, the list's energies can be several meV off.", "The lowest orders that were compared lie within 1 meV per magnetic atom of each other, so in this method the crystal would order only below about 10 K, if at all, unless other pairs of spins couple more strongly.", "The crystal's relaxation began in space group R-3c with 38 atoms in the primitive cell, and didn't keep that symmetry.", "The magnetic order is undecided, since the lowest states are too close to rank with confidence. One of them has opposed spins and no net moment, and the values are for another.", "This is the lowest state found from ten collinear starts. The list's distances and energies, per Ti, are from rougher runs with fewer k-points, on the structure relaxed from parallel spins. The differences below zero are too small for those runs to tell, and the lowest had no final run. In the rougher runs, an opposed order at 0.0 meV per Ti has a gap in r²SCAN+U that is 0.09 eV wider than parallel spins'. The list leaves out further states, from 0.0 up.", "The electrons with a U may settle in several states, and this is the lowest that a search found in this cell. The orbitals with a U have less symmetry than the starting structure, and the atoms were free to follow. A run that starts from free atoms' orbitals, with high parallel spins, ends instead in a metal. That lies 24 meV per atom above the lowest state that a search of the orbitals finds, with both on a starting guess that a learned potential had relaxed and DFT hadn't."]}}